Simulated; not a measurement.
{"material": "amorphous SiO₂/largely crystalline HfO₂ with an oxide layer of 50% Po and 50% Y, at 3.6×10¹⁴ cations/cm²", "family": "thinner and thicker dipole layers between amorphous silica and largely crystalline hafnia", "design": {"dopant": "Y", "codopant": "Po", "share": 50, "cations": 4}, "added_cations_1e14_per_cm2": {"Po": 1.81, "Y": 1.81}, "method": "Learned potentials made this structure. NEP89 quenched the two films, and PET-MAD relaxed them, and then, with every mass set to 25 u, melted the middle of the stack at 5000 K, held it at 3200 K for 4.5 ps, cooled it to 1400 K in 9 ps and then to 100 K, and relaxed it. r²SCAN at 500 eV (PAW, Γ point, dipole correction) then relaxed it for up to 12 steps, towards 0.12 eV/Å. Atoms tagged 0 stayed where the potentials put them, and those tagged 2 moved as one body. The undoped stacks' and crystalline oxides' values were calculated beforehand in the DFT code, with the same PAW files. A threshold shift is the vacuum step of a blank, which is the same stack with a layer of HfO₂, less this stack's. The blank's layer has as many cations as this one. What HSE06 adds to the blank is taken from a blank with eight. No cell was tested for whether bonds still join the silica to the hafnia.", "check_against_measurements": "At this dose the method failed its check. With La, Al and Y, mean shifts from the blank were 0.165 V off, where predicting no shift gives 0.166, though the three came out in the measured order. From the stack with no layer, which wasn't the check's zero, they were 0.05 V off. The measured values were interpolated or scaled from other doses, and the other elements and quantities are unchecked at this one. No measured shift was compared for Po. Measured with Y alone, in other stacks: −0.14 V for 0.1 nm of its oxide, and −0.22 V for 0.7 nm (Zheng et al., IEEE Transactions on Electron Devices, 2022).", "limits": "There is no silicon channel, gate metal or fixed charge, and the layer was put at the interface by hand. The potentials have no explicit long-range electrostatics. PET-MAD's energies favour large dipoles more than r²SCAN's do, so it probably exaggerates differences between layers. The slab's free faces can set its gap. The melt's height is fixed by an assumed volume for each oxide, which the added thickness mostly repeats.", "note": "This is one small glass. Its step scatters from glass to glass by 0.6 to 1.2 V, depending on the layer, so only the mean of many is a prediction. A state's shares are as the DFT code divides it among the atoms, and another division would give other shares.", "zero_of_the_shifts": "The blank only adds HfO₂ to HfO₂, which should shift nothing, yet its vacuum step lies 0.21 ± 0.05 V from that of the stack with no layer, for an unknown cause. So the zero of these shifts is unsure by about that much, and those from the blank were mostly more negative than the measured ones.", "threshold_shift_of_all_cells_V": {"mean": -0.517, "standard_error": 0.073, "cells": 127, "mean_from_the_stack_with_no_layer": -0.297}, "r2SCAN": {"vacuum_step_hafnia_less_silica_eV": -0.161, "slab_gap_eV": 2.451, "highest_filled_state_shares": {"O": 0.96, "Si": 0.0, "Hf": 0.04, "Y": 0.0, "Po": 0.0}, "lowest_empty_state_shares": {"O": 0.46, "Si": 0.03, "Hf": 0.02, "Y": 0.01, "Po": 0.49}, "threshold_shift_V": -0.503, "largest_force_left_eV_per_angstrom": 0.099, "dopants": {"Po": {"effective_coordination_number": 3.19, "oxygen_bond_angstrom": 2.058, "share_of_its_oxygens_on_Si": 0.71, "share_of_its_oxygens_on_Hf": 0.43}, "Y": {"effective_coordination_number": 5.6, "oxygen_bond_angstrom": 2.323, "share_of_its_oxygens_on_Si": 0.58, "share_of_its_oxygens_on_Hf": 0.58}}, "Si_O_Si_bridges": 41, "oxygens_on_one_Si": 14, "O_O_bonds": 0}, "structure_from_the_learned_potentials": {"cell_angstrom": [10.5, 10.5, 28.0], "elements": "O O O O O O O O O Si O O Si Si O Si Si Si O O O O O O O Si O O O O O Si O O O O O O O O O O Si Si Si O Si O O O Si O O O Si Si O O Si Si Si O Si O Si Si O O Si O Si Si O Hf O O Hf Hf Hf O O Hf Hf O O O O Hf O O O O Hf Hf Hf Hf Hf O O O O Hf Hf O O O Hf O Hf O O O Hf Hf O O Hf O O Hf O Hf O O O Hf Hf O O O O O O Hf O O O O O O O O O O Y O O O O Y O O Po Po O", "tags": "01101110110101000101001000100111001000011100110111111101000100000100111121112212122111121122111111222112222212221121222222121221111122122212111111111111111", "positions_angstrom": [[2.528, 2.356, 7.842], [3.404, 8.449, 10.618], [7.148, 0.825, 10.474], [9.384, 2.866, 5.57], [2.616, 5.718, 13.24], [0.572, 3.988, 12.118], [6.73, 1.229, 14.554], [5.701, 1.542, 8.228], [3.062, 3.828, 11.038], [2.01, 8.012, 9.98], [9.777, 0.232, 5.839], [1.444, 6.804, 10.951], [1.121, 2.605, 8.616], [8.333, 0.627, 11.594], [4.651, 5.591, 5.3], [5.046, 5.304, 8.454], [5.757, 1.38, 6.615], [10.014, 9.57, 9.803], [10.267, 6.33, 7.655], [8.269, 9.943, 12.651], [6.161, 8.542, 7.957], [0.676, 4.146, 8.46], [0.188, 6.521, 13.453], [8.3, 8.687, 6.288], [2.06, 7.514, 8.44], [2.782, 2.344, 6.224], [1.951, 8.355, 12.868], [6.246, 7.569, 5.514], [6.214, 5.723, 7.422], [9.396, 8.223, 10.504], [1.1, 9.352, 9.919], [1.516, 6.816, 12.587], [2.756, 3.814, 5.536], [6.211, 10.37, 6.14], [5.26, 2.348, 11.031], [10.495, 1.789, 7.775], [9.468, 9.701, 8.294], [2.093, 6.323, 6.131], [4.251, 1.66, 6.002], [5.97, 8.57, 10.651], [1.218, 2.236, 10.19], [7.421, 6.831, 9.499], [6.706, 8.83, 6.46], [8.045, 3.649, 6.156], [4.62, 9.415, 11.007], [4.787, 4.179, 17.093], [3.29, 5.213, 6.118], [8.346, 6.417, 12.075], [5.251, 5.055, 11.876], [4.81, 6.68, 9.271], [1.875, 8.949, 14.371], [5.364, 4.157, 9.492], [4.564, 0.137, 9.959], [1.316, 5.684, 16.617], [1.117, 7.121, 7.169], [4.676, 3.847, 10.936], [1.428, 1.684, 5.575], [7.371, 4.934, 5.328], [9.78, 4.975, 8.421], [1.776, 2.946, 11.556], [6.162, 5.963, 5.817], [6.855, 2.518, 6.179], [9.676, 9.382, 6.723], [8.59, 4.231, 7.596], [10.389, 1.69, 6.143], [6.075, 7.69, 9.314], [3.717, 4.89, 7.648], [0.492, 8.458, 6.478], [8.634, 6.812, 10.533], [9.425, 5.457, 9.941], [5.703, 1.27, 9.854], [1.94, 7.205, 16.818], [3.451, 9.017, 22.7], [2.132, 1.602, 14.837], [7.33, 2.816, 18.923], [5.254, 9.735, 16.283], [1.702, 2.616, 22.27], [1.703, 7.865, 22.268], [10.332, 9.788, 16.739], [6.954, 6.576, 22.637], [8.922, 0.893, 16.571], [3.451, 5.201, 21.17], [5.202, 7.864, 22.269], [8.997, 4.211, 14.007], [8.586, 1.988, 12.533], [0.946, 3.11, 18.142], [5.904, 8.284, 18.249], [10.456, 10.452, 21.169], [4.971, 4.173, 14.35], [5.91, 6.502, 16.285], [10.45, 3.767, 22.694], [5.201, 9.332, 20.88], [1.768, 1.334, 18.548], [6.715, 8.253, 16.3], [5.191, 10.268, 18.235], [8.611, 2.096, 14.874], [5.622, 2.828, 15.761], [6.56, 8.581, 14.328], [10.453, 6.577, 22.636], [3.454, 1.327, 22.642], [1.703, 4.081, 20.878], [5.131, 6.389, 18.24], [5.218, 10.404, 14.341], [8.705, 9.336, 20.876], [1.705, 1.354, 20.688], [8.706, 6.606, 20.682], [8.702, 2.614, 22.263], [10.453, 9.019, 22.694], [8.45, 1.348, 18.556], [6.95, 3.765, 22.689], [5.199, 1.352, 20.682], [6.954, 1.326, 22.633], [5.393, 3.308, 18.855], [2.548, 4.168, 17.597], [5.202, 6.604, 20.685], [2.343, 7.712, 15.303], [5.201, 2.615, 22.264], [8.702, 4.084, 20.875], [8.708, 1.356, 20.68], [10.452, 5.2, 21.168], [1.705, 6.603, 20.685], [6.953, 10.449, 21.168], [10.362, 0.272, 18.81], [3.452, 3.768, 22.696], [6.467, 5.138, 19.03], [6.952, 5.201, 21.168], [3.452, 10.45, 21.174], [3.382, 2.547, 18.584], [2.907, 10.156, 14.481], [0.874, 8.257, 17.402], [3.671, 5.056, 19.109], [3.375, 10.432, 19.004], [1.705, 9.329, 20.876], [8.704, 7.867, 22.265], [7.091, 0.004, 19.009], [3.452, 6.576, 22.64], [10.453, 1.326, 22.64], [5.2, 4.082, 20.874], [3.315, 7.063, 17.59], [6.953, 9.017, 22.693], [5.555, 1.637, 17.46], [0.166, 2.361, 14.782], [4.225, 1.62, 14.913], [9.631, 0.381, 10.645], [0.744, 4.581, 14.672], [2.136, 2.044, 12.816], [0.337, 9.42, 14.713], [7.557, 3.283, 15.945], [8.718, 8.539, 16.079], [8.812, 8.249, 13.746], [2.421, 3.445, 15.665], [4.735, 9.908, 12.5], [8.967, 4.085, 12.036], [4.707, 5.941, 13.667], [1.465, 0.617, 16.627]]}, "structure_after_r2SCAN": {"cell_angstrom": [10.5, 10.5, 28.0], "elements": "O O O O O O O O O Si O O Si Si O Si Si Si O O O O O O O Si O O O O O Si O O O O O O O O O O Si Si Si O Si O O O Si O O O Si Si O O Si Si Si O Si O Si Si O O Si O Si Si O Hf O O Hf Hf Hf O O Hf Hf O O O O Hf O O O O Hf Hf Hf Hf Hf O O O O Hf Hf O O O Hf O Hf O O O Hf Hf O O Hf O O Hf O Hf O O O Hf Hf O O O O O O Hf O O O O O O O O O O Y O O O O Y O O Po Po O", "tags": "01101110110101000101001000100111001000011100110111111101000100000100111121112212122111121122111111222112222212221121222222121221111122122212111111111111111", "positions_angstrom": [[2.528, 2.356, 7.842], [3.327, 8.353, 10.651], [7.064, 0.663, 10.418], [9.384, 2.866, 5.57], [2.467, 5.475, 13.241], [0.49, 3.764, 12.135], [6.481, 0.972, 14.478], [5.701, 1.542, 8.228], [3.028, 3.661, 11.105], [1.947, 7.901, 10.007], [9.777, 0.232, 5.839], [1.414, 6.6, 10.868], [1.121, 2.605, 8.616], [8.21, 0.548, 11.578], [4.651, 5.591, 5.3], [5.046, 5.304, 8.454], [5.757, 1.38, 6.615], [9.946, 9.502, 9.829], [10.267, 6.33, 7.655], [8.136, 9.906, 12.685], [6.161, 8.542, 7.957], [0.676, 4.146, 8.46], [-0.009, 6.169, 13.253], [8.3, 8.687, 6.288], [2.06, 7.514, 8.44], [2.782, 2.344, 6.224], [1.747, 8.061, 12.846], [6.246, 7.569, 5.514], [6.214, 5.723, 7.422], [9.284, 8.159, 10.51], [1.014, 9.228, 9.999], [1.383, 6.52, 12.512], [2.756, 3.814, 5.536], [6.211, 10.37, 6.14], [5.258, 2.277, 10.986], [10.495, 1.789, 7.775], [9.468, 9.701, 8.294], [2.093, 6.323, 6.131], [4.251, 1.66, 6.002], [5.896, 8.558, 10.639], [1.177, 2.149, 10.155], [7.358, 6.794, 9.454], [6.706, 8.83, 6.46], [8.045, 3.649, 6.156], [4.515, 9.373, 10.946], [4.502, 3.846, 17.022], [3.29, 5.213, 6.118], [8.145, 6.338, 12.026], [5.216, 4.94, 11.928], [4.769, 6.688, 9.234], [1.619, 8.633, 14.348], [5.304, 4.157, 9.507], [4.473, 0.074, 9.866], [1.092, 5.366, 16.616], [1.117, 7.121, 7.169], [4.643, 3.771, 10.954], [1.428, 1.684, 5.575], [7.371, 4.934, 5.328], [9.78, 4.975, 8.421], [1.724, 2.77, 11.565], [6.162, 5.963, 5.817], [6.855, 2.518, 6.179], [9.676, 9.382, 6.723], [8.59, 4.231, 7.596], [10.389, 1.69, 6.143], [6.034, 7.686, 9.304], [3.717, 4.89, 7.648], [0.492, 8.458, 6.478], [8.535, 6.737, 10.518], [9.366, 5.414, 9.934], [5.643, 1.189, 9.825], [1.658, 6.908, 16.831], [3.128, 8.601, 22.587], [1.852, 1.284, 14.766], [6.977, 2.409, 18.914], [5.027, 9.377, 16.179], [1.379, 2.2, 22.156], [1.379, 7.45, 22.154], [10.011, 9.445, 16.671], [6.63, 6.16, 22.523], [8.635, 0.573, 16.464], [3.128, 4.786, 21.056], [4.879, 7.449, 22.155], [8.818, 4.07, 14.049], [8.365, 1.959, 12.45], [0.594, 2.679, 18.064], [5.658, 7.851, 18.082], [10.132, 10.036, 21.056], [4.736, 3.851, 14.254], [5.47, 6.153, 15.993], [10.126, 3.351, 22.58], [4.878, 8.916, 20.767], [1.464, 0.905, 18.463], [6.412, 7.871, 16.145], [4.91, 9.864, 18.136], [8.356, 1.824, 14.826], [5.361, 2.539, 15.698], [6.297, 8.26, 14.173], [10.13, 6.162, 22.523], [3.13, 0.911, 22.529], [1.379, 3.665, 20.765], [4.797, 5.974, 18.109], [4.964, 10.178, 14.294], [8.381, 8.92, 20.763], [1.381, 0.938, 20.575], [8.382, 6.191, 20.569], [8.379, 2.198, 22.149], [10.13, 8.603, 22.581], [8.13, 0.994, 18.473], [6.626, 3.349, 22.576], [4.876, 0.937, 20.569], [6.63, 0.91, 22.52], [5.067, 2.904, 18.778], [2.185, 3.747, 17.559], [4.879, 6.188, 20.571], [2.046, 7.398, 15.3], [4.877, 2.199, 22.15], [8.378, 3.668, 20.762], [8.384, 0.94, 20.567], [10.128, 4.785, 21.054], [1.381, 6.187, 20.571], [6.629, 10.033, 21.054], [10.04, -0.135, 18.693], [3.129, 3.352, 22.582], [6.139, 4.747, 18.905], [6.628, 4.785, 21.054], [3.129, 10.034, 21.06], [3.058, 2.146, 18.475], [2.657, 9.841, 14.436], [0.508, 7.899, 17.36], [3.327, 4.692, 18.985], [3.079, 10.037, 18.876], [1.382, 8.914, 20.763], [8.38, 7.452, 22.151], [6.798, -0.388, 18.886], [3.129, 6.16, 22.526], [10.129, 0.91, 22.526], [4.876, 3.666, 20.76], [3.031, 6.881, 17.62], [6.629, 8.601, 22.58], [5.247, 1.259, 17.37], [-0.087, 2.078, 14.666], [3.95, 1.326, 14.891], [9.548, 0.3, 10.683], [0.567, 4.329, 14.632], [2.001, 1.774, 12.768], [0.07, 9.096, 14.637], [7.313, 3.005, 15.899], [8.409, 8.219, 15.944], [8.559, 8.075, 13.639], [2.139, 3.111, 15.613], [4.569, 9.93, 12.411], [8.913, 4.025, 12.106], [4.548, 5.691, 13.759], [1.155, 0.248, 16.525]]}, "run_times": ["melt and quench of 2 cells with the learned potential PET-MAD, 64 runs (155 atoms): 2,011 to 4,575 s each on 4 vCPUs (AMD EPYC, Intel Xeon).", "r²SCAN relaxation, 128 runs (155 atoms): 317 to 1,698 s each on 16 vCPUs (AMD EPYC, Intel Xeon).", "HSE06 single point, 4 runs (155 atoms): 602 to 861 s each on 16 vCPUs (AMD EPYC)."]}